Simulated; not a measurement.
{"formula": "CaWO4", "space_group": "I4_1/a", "property": "Seebeck coefficient against doping and temperature", "of": {"carriers": "electrons"}, "method": {"name": "Boltzmann equation at a constant relaxation time, on r²SCAN's bands with spin–orbit coupling", "program": "The DFT code and BoltzTraP2 26.3.1", "known_error": "In our only tests with gaps over 1 eV in r²SCAN, on three oxides and TiCoSb, whose gaps reach 2.2 eV, it fell short of all 14 measured coefficients, typically by a third."}, "notes": ["BoltzTraP2 interpolated the bands from 63 k-points that symmetry leaves distinct, and misses further points near the edges by about 2 meV.", "Each mass is that of one parabolic band with as many electrons and the same conductivity or Seebeck coefficient.", "The values without an axis are for grains of all orientations side by side.", "While one sign of carrier conducts, the coefficient depends on how the relaxation time changes with energy, and not on its length. The second set of values has scattering in proportion to the density of states, which in doped crystals missed measurements by more, nearly always falling short, and sometimes had the wrong sign.", "Doping only moves the Fermi level in the static crystal's bands, which is crude at 10²¹ per cm³. Phonon drag and polarons are left out, and whether the crystal can be so doped or so heated isn't calculated.", "The remaining notes are on the crystal's structure and ground state.", "In a wide-gap oxide of Ti, V, Nb, Ta, Mo or W, the gap in r²SCAN is typically 0 to 15% below the measured edge of absorption, by our tests."], "caution": "Some of these results are doubtful; see the notes after them.", "values": {"net_doping_per_cm3": [1e+18, 1e+19, 1e+20, 1e+21], "seebeck_coefficient_microvolt_per_K": {"300 K": [-672, -475, -281, -121], "600 K": [-777, -578, -381, -194], "900 K": [-822, -624, -426, -231]}, "seebeck_coefficient_with_scattering_by_density_of_states_microvolt_per_K": {"300 K": [-607, -409, -216, -50], "600 K": [-704, -505, -308, -124], "900 K": [-763, -564, -367, -176]}, "seebeck_coefficient_by_axis_microvolt_per_K": {"a": {"300 K": [-670, -472, -278, -121], "600 K": [-777, -579, -382, -196], "900 K": [-823, -624, -426, -232]}, "c": {"300 K": [-683, -485, -291, -124], "600 K": [-775, -577, -379, -189], "900 K": [-820, -622, -424, -228]}}, "conductivity_over_relaxation_time_1e18_per_ohm_m_s": {"300 K": [0.0069, 0.069, 0.68, 5.9], "600 K": [0.0049, 0.049, 0.48, 4.3], "900 K": [0.0036, 0.036, 0.36, 3.3]}, "conductivity_over_relaxation_time_by_axis_1e18_per_ohm_m_s": {"a": {"300 K": [0.0083, 0.083, 0.81, 6.8], "600 K": [0.0058, 0.058, 0.57, 5.1], "900 K": [0.0043, 0.043, 0.42, 3.9]}, "c": {"300 K": [0.0042, 0.042, 0.42, 3.9], "600 K": [0.0031, 0.031, 0.31, 2.8], "900 K": [0.0023, 0.023, 0.22, 2.1]}}, "fermi_level_above_the_conduction_band_bottom_eV": {"300 K": [-0.14, -0.08, -0.02, 0.07], "600 K": [-0.35, -0.23, -0.1, 0.03], "900 K": [-0.58, -0.4, -0.22, -0.03]}, "conductivity_mass_in_electron_masses": {"300 K": [4.1, 4.1, 4.1, 4.8], "600 K": [5.8, 5.8, 5.8, 6.5], "900 K": [7.8, 7.8, 7.9, 8.5]}, "seebeck_mass_in_electron_masses": {"300 K": [4.0, 4.0, 4.1, 4.6], "600 K": [4.5, 4.5, 4.5, 4.6], "900 K": [4.3, 4.3, 4.2, 4.2]}, "highest_power_factor_over_relaxation_time_1e10_W_per_m_K2_s": {"300 K": 8.6, "600 K": 16, "900 K": 18}, "doping_at_that_power_factor_per_cm3": {"300 K": 1e+21, "600 K": 1e+21, "900 K": 1e+21}, "seebeck_coefficient_at_that_power_factor_microvolt_per_K": {"300 K": -121, "600 K": -194, "900 K": -231}, "gap_of_these_bands_eV": 4.55}, "structure": {"origin_choice": 2, "cell": {"a": 5.241, "c": 11.345}, "sites": [["Ca", "4a", 0, 0.25, 0.125], ["W", "4b", 0, 0.25, 0.625], ["O", "16f", 0.1539, 0.0086, 0.7109]], "relaxed_in": "r²SCAN", "starting_structure": "a measured one from the Crystallography Open Database"}, "ground_state": {"method": "r²SCAN", "program": "dft", "energy_above_hull_meV_per_atom": 0, "magnetic_order": "none"}, "notes_on_the_results": {"notes": ["The bands have a gap of 4.56 eV, against a gap of 4.60 eV without spin–orbit coupling.", "Within 0.3 eV of their bottom, the conduction bands have minima at Γ (one valley), at the zone-boundary point k = (0, 0, 1) (one valley, 0.18 eV higher) and at the zone-boundary point k = (0.5, 0.5, 0) (one valley, 0.23 eV higher). Here k is in the reciprocal axes of the conventional cell. Valleys with a barrier of under 15 meV between them count as one.", "The highest power factor is sought among the dopings of 10¹⁷ to 10²¹ per cm³ that give the coefficient the carriers' own sign, and leave the Fermi level within 0.5 eV of the gap. At 300, 600 and 900 K it is still rising at one of those limits.", "The remaining notes are on the crystal's structure and ground state.", "An estimate puts this formula's other structure higher. It rests on a stored DFT result in the DFT code's r²SCAN+rVV10, shifted by a fit to the scale of the DFT code's r²SCAN. Only the shift depends on a structure that a learned potential relaxed."]}, "run_times": {"this_property": ["r²SCAN+SOC single point with band energies, 2 runs (12 atoms, 75 k-points): 17 s (bands at 39 k-points) and 20 s (bands at 52 k-points) on 16 vCPUs (Intel Xeon).", "BoltzTraP2, band interpolation and Boltzmann transport (12 atoms, 11 bands, 63 irreducible k-points): 6 s on 4 vCPUs (AMD EPYC).", "BoltzTraP2, band interpolation and search for valleys (12 atoms, 11 bands, 63 irreducible k-points): 2 s on 4 vCPUs (AMD EPYC).", "Together these used 10 vCPU-minutes."]}}